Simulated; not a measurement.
{"material": "amorphous SiO₂/largely crystalline HfO₂ with an oxide layer of 75% Gd and 25% Lu", "family": "dipole layers between amorphous silica and largely crystalline hafnia", "design": {"dopant": "Gd", "codopant": "Lu", "share": 25}, "added_cations_1e14_per_cm2": {"Gd": 5.44, "Lu": 1.81}, "method": "Learned potentials made this structure. NEP89 quenched the two films, and PET-MAD relaxed them, and then, with every mass set to 25 u, melted the middle of the stack at 5000 K, held it at 3200 K for 4.5 ps, cooled it to 1400 K in 9 ps and then to 100 K, and relaxed it. r²SCAN in VASP at 420 eV (PAW, Γ point, dipole correction) then relaxed it for up to 12 steps, towards 0.12 eV/Å. Atoms tagged 0 stayed where the potentials put them, and those tagged 2 moved as one body. A threshold shift is the vacuum step of a blank, which is the same stack with a layer of HfO₂, less this stack's. The learned potential is poor for open 4f shells, so it melted Y in place of Gd, and only the DFT relaxation tells the two apart. There Gd is trivalent, with its 4f electrons held in the core, so their levels are left out of the gap. Our DFT code has no PAW file of Eu, Gd or Yb with 4f in the core, so VASP calculated these cells. The undoped ones are our DFT code's.", "check_against_measurements": "This method missed its check: for six elements, differences between mean shifts were 0.32 V off, where 0.25 was allowed and predicting no change gives 0.44. That supports a large change's direction, and not its size. The other quantities are unchecked. Measured with Gd alone, in other stacks: about −0.35 V from a cap of unknown dose, though +0.11 V without the gate's silicon overlayer (Caraveo-Frescas et al., Applied Physics Letters, 2012). No measured shift was compared for Lu.", "limits": "There is no silicon channel, gate metal or fixed charge, and the layer was put at the interface by hand. The potentials have no explicit long-range electrostatics. PET-MAD's energies favour large dipoles more than r²SCAN's do, so it probably exaggerates differences between layers. The slab's free faces can set its gap. The melt's height is fixed by an assumed volume for each oxide, which the added thickness mostly repeats.", "note": "This is one small glass. Its step scatters from glass to glass by 0.6 to 1.2 V, depending on the layer, so only the mean of many is a prediction. A state's shares are of its weight inside VASP's PAW spheres, and another division would give other shares.", "zero_of_the_shifts": "The blank only adds HfO₂ to HfO₂, which should shift nothing, yet its vacuum step lies 0.26 ± 0.05 V from that of the stack with no layer, for an unknown cause. So the zero of these shifts is unsure by about that much, and those from the blank were mostly more negative than the measured ones.", "threshold_shift_of_all_cells_V": {"mean": -0.464, "standard_error": 0.085, "cells": 128, "mean_from_the_stack_with_no_layer": -0.2}, "r2SCAN": {"vacuum_step_hafnia_less_silica_eV": -1.197, "slab_gap_eV": 4.194, "highest_filled_state_shares": {"O": 0.95, "Si": 0.0, "Hf": 0.05, "Gd": 0.0, "Lu": 0.0}, "lowest_empty_state_shares": {"O": 0.16, "Si": 0.0, "Hf": 0.8, "Gd": 0.04, "Lu": 0.01}, "threshold_shift_V": -0.806, "largest_force_left_eV_per_angstrom": 0.471, "dopants": {"Gd": {"effective_coordination_number": 5.0, "oxygen_bond_angstrom": 2.251, "share_of_its_oxygens_on_Si": 0.5, "share_of_its_oxygens_on_Hf": 0.54}, "Lu": {"effective_coordination_number": 6.53, "oxygen_bond_angstrom": 2.256, "share_of_its_oxygens_on_Si": 0.47, "share_of_its_oxygens_on_Hf": 0.67}}, "Si_O_Si_bridges": 40, "oxygens_on_one_Si": 16, "O_O_bonds": 0}, "structure_from_the_learned_potentials": {"cell_angstrom": [10.5, 10.5, 30.0], "elements": "O O Si O Si Si Si O O O O Si O O O O O O O Si O Si O Si O Si Si O O Si O Si O O O O O Si O O Si O Si Si O O Si O O O O Si Si O O O Si O Si O O O O O O O O Si O Si Si O Hf O O Hf O Hf O O Hf O Hf O O O O O Hf Hf O O Hf O O O O Hf O O Hf O O O O O O O Hf Hf O O O O Hf O Hf O Hf Hf O O Hf Hf Hf O O Hf O O Hf O Hf O O O O Hf O Hf O O O O O Gd O Gd Gd Lu O O O O Gd Gd O Lu O O Gd O O O", "tags": "01110001101101101001010101101101101111000100010111111011000110001001110122111111122221211221121121211211112212212122222112221121222221112211212111111111111111111111", "positions_angstrom": [[1.367, 3.552, 9.292], [0.959, 4.442, 11.924], [6.812, 5.007, 9.807], [5.139, 2.745, 11.503], [2.68, 0.043, 7.497], [1.785, 3.06, 7.796], [7.221, 2.867, 6.181], [0.532, 2.647, 16.512], [8.937, 9.847, 11.216], [1.906, 1.447, 7.729], [6.323, 9.273, 11.566], [4.758, 9.376, 11.973], [5.672, 4.278, 8.884], [8.427, 7.876, 13.923], [4.538, 8.549, 13.334], [3.459, 10.0, 8.843], [8.427, 5.49, 12.895], [0.466, 3.497, 6.871], [2.461, 7.602, 8.823], [4.956, 0.978, 14.71], [6.526, 1.433, 5.78], [9.354, 6.867, 13.103], [8.234, 2.994, 7.533], [7.444, 10.177, 10.784], [9.153, 5.465, 6.803], [5.567, 5.63, 15.259], [1.671, 2.614, 15.338], [6.089, 9.77, 7.014], [7.244, 1.214, 11.213], [6.75, 2.705, 11.56], [8.081, 5.749, 9.121], [10.379, 9.138, 11.163], [4.031, 1.886, 13.72], [5.876, 3.805, 6.394], [1.07, 9.282, 14.714], [3.208, 4.88, 10.651], [7.084, 4.945, 15.261], [2.016, 3.853, 10.781], [10.291, 7.312, 8.116], [7.688, 7.738, 7.591], [4.943, 3.433, 7.704], [1.428, 1.389, 14.246], [8.811, 6.591, 7.924], [9.366, 3.856, 6.651], [3.839, 0.305, 6.349], [3.872, 8.345, 10.982], [5.399, 0.698, 6.746], [7.167, 3.11, 13.122], [1.607, 4.013, 14.494], [6.127, 6.039, 10.785], [10.084, 7.623, 11.786], [1.291, 5.141, 13.37], [7.936, 4.364, 13.942], [5.242, 8.067, 8.804], [7.471, 3.743, 10.612], [2.525, 6.195, 13.263], [3.756, 8.474, 9.375], [8.5, 3.417, 5.261], [6.584, 8.789, 8.181], [4.085, 0.295, 11.695], [0.108, 6.161, 13.918], [1.533, 9.385, 7.2], [3.312, 3.668, 7.494], [7.314, 9.8, 9.23], [8.98, 3.436, 14.752], [0.505, 9.265, 9.593], [5.182, 1.82, 7.936], [0.612, 0.038, 13.794], [9.93, 5.37, 18.004], [3.91, 1.864, 12.092], [1.046, 8.33, 8.379], [0.788, 10.026, 12.223], [8.403, 9.627, 23.204], [4.905, 0.562, 24.732], [9.591, 0.294, 14.279], [3.464, 10.125, 17.435], [5.351, 1.69, 20.623], [3.999, 6.529, 17.714], [8.606, 9.754, 21.055], [1.37, 9.435, 21.15], [10.078, 4.9, 20.086], [10.15, 5.495, 22.923], [1.399, 4.376, 23.208], [3.153, 0.239, 22.92], [3.151, 5.486, 22.914], [2.277, 5.51, 18.416], [10.153, 0.244, 22.912], [4.767, 9.737, 21.106], [3.234, 4.839, 20.172], [6.653, 6.962, 24.305], [1.401, 0.561, 24.733], [4.212, 8.468, 18.284], [4.564, 3.163, 17.477], [1.398, 3.003, 24.683], [5.315, 5.89, 13.729], [8.306, 4.398, 20.944], [4.898, 3.004, 24.686], [0.778, 6.882, 17.856], [3.151, 2.96, 22.726], [8.566, 1.534, 16.781], [6.681, 0.019, 20.635], [8.4, 5.814, 24.739], [2.387, 7.2, 16.499], [1.372, 4.614, 21.018], [3.76, 6.758, 20.136], [7.773, 1.712, 20.464], [10.152, 8.217, 22.726], [6.652, 8.216, 22.722], [6.573, 3.326, 20.344], [10.153, 6.965, 24.311], [4.902, 5.813, 24.728], [6.901, 9.966, 18.815], [10.153, 2.968, 22.725], [10.104, 3.058, 19.157], [3.153, 6.959, 24.301], [3.152, 8.212, 22.718], [10.154, 1.711, 24.306], [6.654, 0.243, 22.915], [6.653, 1.709, 24.31], [3.366, 1.368, 20.886], [7.371, 10.023, 16.023], [8.403, 0.561, 24.732], [1.402, 9.626, 23.204], [3.152, 1.709, 24.311], [10.296, 8.893, 19.934], [4.829, 4.896, 18.625], [8.402, 8.256, 24.678], [3.147, 8.615, 20.346], [4.901, 8.254, 24.676], [8.404, 3.003, 24.68], [4.902, 4.371, 23.208], [6.653, 5.49, 22.916], [8.402, 4.378, 23.21], [4.935, 4.268, 21.14], [10.28, 6.88, 19.978], [6.139, 0.287, 13.805], [1.404, 8.255, 24.677], [4.904, 9.625, 23.204], [1.659, 8.292, 18.987], [6.783, 0.841, 17.458], [1.404, 5.814, 24.734], [1.484, 1.816, 20.744], [6.647, 2.964, 22.729], [3.277, 2.894, 19.191], [5.451, 7.086, 16.06], [9.868, 1.47, 20.87], [2.553, 2.433, 11.458], [6.544, 8.628, 14.629], [2.706, 7.955, 14.526], [7.901, 1.42, 14.621], [4.201, 10.225, 15.479], [9.895, 8.358, 17.768], [2.988, 0.119, 19.398], [4.504, 4.792, 16.148], [10.006, 10.171, 16.661], [9.161, 3.604, 17.014], [4.777, 1.074, 17.8], [1.361, 1.841, 18.469], [6.598, 2.934, 18.272], [10.292, 0.249, 19.012], [4.347, 6.16, 11.844], [5.84, 1.963, 15.71], [2.996, 2.492, 16.298], [1.618, 0.151, 17.059]]}, "structure_after_r2SCAN": {"cell_angstrom": [10.5, 10.5, 30.0], "elements": "O O Si O Si Si Si O O O O Si O O O O O O O Si O Si O Si O Si Si O O Si O Si O O O O O Si O O Si O Si Si O O Si O O O O Si Si O O O Si O Si O O O O O O O O Si O Si Si O Hf O O Hf O Hf O O Hf O Hf O O O O O Hf Hf O O Hf O O O O Hf O O Hf O O O O O O O Hf Hf O O O O Hf O Hf O Hf Hf O O Hf Hf Hf O O Hf O O Hf O Hf O O O O Hf O Hf O O O O O Gd O Gd Gd Lu O O O O Gd Gd O Lu O O Gd O O O", "tags": "01110001101101101001010101101101101111000100010111111011000110001001110122111111122221211221121121211211112212212122222112221121222221112211212111111111111111111111", "positions_angstrom": [[1.367, 3.552, 9.292], [1.025, 4.423, 11.927], [6.841, 4.967, 9.802], [5.201, 2.699, 11.474], [2.68, 0.043, 7.497], [1.785, 3.06, 7.796], [7.221, 2.867, 6.181], [0.586, 2.518, 16.448], [8.963, 9.731, 11.226], [1.906, 1.447, 7.729], [6.351, 9.228, 11.546], [4.794, 9.366, 11.966], [5.672, 4.278, 8.884], [8.49, 7.763, 13.833], [4.574, 8.484, 13.294], [3.459, 10.0, 8.843], [8.563, 5.376, 12.786], [0.466, 3.497, 6.871], [2.461, 7.602, 8.823], [4.991, 0.922, 14.666], [6.526, 1.433, 5.78], [9.448, 6.769, 13.044], [8.234, 2.994, 7.533], [7.492, 10.126, 10.789], [9.153, 5.465, 6.803], [5.727, 5.558, 15.221], [1.748, 2.523, 15.3], [6.089, 9.77, 7.014], [7.325, 1.165, 11.211], [6.811, 2.653, 11.527], [8.081, 5.749, 9.121], [10.424, 9.076, 11.155], [4.069, 1.871, 13.697], [5.876, 3.805, 6.394], [0.914, 9.221, 14.729], [3.234, 4.903, 10.589], [7.249, 4.885, 15.198], [2.06, 3.858, 10.76], [10.291, 7.312, 8.116], [7.688, 7.738, 7.591], [4.943, 3.433, 7.704], [1.517, 1.277, 14.228], [8.811, 6.591, 7.924], [9.366, 3.856, 6.651], [3.839, 0.305, 6.349], [3.88, 8.355, 10.972], [5.399, 0.698, 6.746], [7.219, 3.065, 13.081], [1.716, 3.927, 14.465], [6.183, 5.976, 10.814], [10.197, 7.539, 11.751], [1.37, 5.082, 13.384], [8.061, 4.284, 13.867], [5.242, 8.067, 8.804], [7.519, 3.68, 10.55], [2.579, 6.163, 13.3], [3.756, 8.474, 9.375], [8.5, 3.417, 5.261], [6.584, 8.789, 8.181], [4.112, 0.276, 11.68], [0.171, 6.086, 13.934], [1.533, 9.385, 7.2], [3.312, 3.668, 7.494], [7.314, 9.8, 9.23], [9.083, 3.326, 14.665], [0.505, 9.265, 9.593], [5.182, 1.82, 7.936], [0.614, -0.004, 13.74], [10.125, 5.258, 17.938], [3.955, 1.848, 12.069], [1.046, 8.33, 8.379], [0.867, 9.944, 12.2], [8.629, 9.497, 23.08], [5.131, 0.433, 24.607], [9.585, 0.334, 14.084], [3.615, 9.998, 17.416], [5.559, 1.546, 20.547], [4.176, 6.461, 17.671], [8.817, 9.626, 20.942], [1.586, 9.322, 21.049], [10.303, 4.775, 20.002], [10.376, 5.365, 22.799], [1.624, 4.246, 23.084], [3.379, 0.109, 22.796], [3.377, 5.357, 22.789], [2.451, 5.405, 18.343], [10.379, 0.114, 22.788], [5.028, 9.549, 21.01], [3.448, 4.736, 20.075], [6.878, 6.833, 24.181], [1.626, 0.431, 24.609], [4.441, 8.373, 18.238], [4.707, 3.07, 17.367], [1.624, 2.873, 24.558], [5.484, 5.914, 13.705], [8.523, 4.243, 20.838], [5.123, 2.875, 24.562], [0.964, 6.759, 17.803], [3.376, 2.831, 22.602], [8.649, 1.428, 16.699], [6.886, -0.136, 20.527], [8.625, 5.685, 24.615], [2.584, 7.158, 16.457], [1.594, 4.492, 20.921], [3.948, 6.645, 20.019], [7.951, 1.559, 20.214], [10.377, 8.088, 22.602], [6.877, 8.086, 22.598], [6.776, 3.17, 20.247], [10.378, 6.835, 24.186], [5.128, 5.684, 24.604], [7.044, 9.816, 18.713], [10.379, 2.838, 22.601], [10.31, 2.969, 19.07], [3.378, 6.83, 24.177], [3.378, 8.082, 22.593], [10.379, 1.581, 24.182], [6.879, 0.114, 22.79], [6.878, 1.579, 24.186], [3.553, 1.316, 20.784], [7.372, 9.978, 15.93], [8.629, 0.432, 24.608], [1.628, 9.496, 23.08], [3.378, 1.58, 24.186], [10.532, 8.766, 19.831], [4.981, 4.794, 18.512], [8.627, 8.127, 24.554], [3.368, 8.509, 20.269], [5.127, 8.125, 24.551], [8.63, 2.873, 24.556], [5.127, 4.242, 23.083], [6.878, 5.361, 22.792], [8.628, 4.248, 23.086], [5.144, 4.134, 21.026], [10.566, 6.752, 19.871], [6.151, 0.245, 13.727], [1.63, 8.125, 24.552], [5.129, 9.496, 23.08], [1.895, 8.19, 18.892], [6.896, 0.733, 17.413], [1.63, 5.684, 24.61], [1.68, 1.723, 20.612], [6.873, 2.835, 22.605], [3.468, 2.79, 19.115], [5.634, 6.976, 16.083], [10.047, 1.344, 20.765], [2.618, 2.439, 11.418], [6.603, 8.522, 14.551], [2.684, 8.021, 14.487], [7.922, 1.357, 14.568], [4.218, 10.168, 15.413], [10.115, 8.262, 17.724], [3.221, -0.007, 19.361], [4.668, 4.664, 16.038], [10.17, 10.133, 16.626], [9.177, 3.538, 16.955], [4.903, 0.971, 17.718], [1.542, 1.8, 18.367], [6.744, 2.862, 18.17], [10.522, 0.13, 18.927], [4.376, 6.174, 11.856], [5.891, 1.904, 15.662], [3.06, 2.451, 16.29], [1.808, 0.08, 17.013]]}, "run_times": ["melt and quench of 2 cells with the learned potential PET-MAD, 64 runs (164 atoms): 1,991 to 5,593 s each on 4 vCPUs (AMD EPYC, Intel Xeon).", "r²SCAN relaxation in VASP, 128 runs (164 atoms): 2,190 to 6,919 s each on 16 vCPUs (AMD EPYC, Intel Xeon).", "a step, with no result as it stopped with an error, 8 runs: 3,705 to 4,633 s each on 16 vCPUs (AMD EPYC, Intel Xeon)."]}